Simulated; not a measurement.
{"formula": "Mg6In2Sn", "space_group": "P4_2/mnm", "property": "plasma frequency and Fermi velocity", "method": {"name": "r²SCAN", "program": "The DFT code and BoltzTraP2 26.3.1", "known_error": "In our tests on 28 metals, its plasma frequencies missed the measured ones by 13% in the median and were mostly too high, most of all in the magnets Fe and FeSn, at 1.7 and 2.6 times the measured."}, "notes": ["BoltzTraP2 interpolated the bands from 6090 irreducible k-points. The sums over the Fermi surface are at 300 K, without spin–orbit coupling. The plasma frequency is Drude's, unscreened. All electrons are taken to have one mean free path λ, which isn't calculated. Correlations that make electrons heavier are left out."], "values": {"plasma_frequency_eV": 6.15, "rms_fermi_velocity_1e5_m_per_s": 9.03, "resistivity_times_mean_free_path_1e-16_ohm_m2": 12.5, "lowest_plasma_frequency_eV": 6.05, "highest_plasma_frequency_eV": 6.33, "resistivity_times_mean_free_path_along_best_axis_1e-16_ohm_m2": 11.7, "resistivity_times_mean_free_path_along_worst_axis_1e-16_ohm_m2": 12.9}, "structure": {"cell": {"a": 9.515, "c": 4.534}, "sites": [["Mg", "4f", 0.347, 0.347, 0], ["Mg", "8i", 0.0104, 0.3326, 0], ["In", "4g", 0.3146, 0.6854, 0], ["Sn", "2a", 0, 0, 0]], "relaxed_in": "r²SCAN", "starting_structure": "a calculated one from the Alexandria database"}, "ground_state": {"method": "r²SCAN", "program": "dft", "energy_above_hull_meV_per_atom": 80, "magnetic_order": "none"}, "notes_on_the_results": {"notes": ["The plasma frequency is 6.05 eV in the ab plane and 6.33 along c, with a root mean square of 6.15. On their own k-mesh, these sums have 0.40 states per eV and atom at the Fermi level.", "The resistivity times λ is 12.9 × 10⁻¹⁶ Ω m² in the ab plane and 11.7 along c, with a harmonic mean of 12.5."]}, "run_times": {"this_property": ["r²SCAN single point with band energies, 17 runs (18 atoms, 108 k-points): from 11 s (bands at 66 k-points) to 4.1 min (bands at 1,183 k-points) on 16 vCPUs, summing to 14 min.", "BoltzTraP2, band interpolation and Boltzmann transport, 6 runs (18 atoms): from 5 s (12 bands, 30 irreducible k-points) to 47 s (12 bands, 2,365 irreducible k-points) on 4 vCPUs, summing to 98 s.", "BoltzTraP2, band interpolation and Boltzmann transport (18 atoms, 12 bands, 6,090 irreducible k-points): 3.1 min on 32 vCPUs (Intel Xeon).", "Together these used 5.6 vCPU-hours."]}}